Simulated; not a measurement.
{"material": "Tl on Ga₂AsSb(110)", "family": "semiconductors under one contact", "design": {"semiconductor": "Ga2AsSb", "face": "(110)", "contact": "Tl"}, "name": "Tl on Ga₂AsSb(110)", "semiconductor": "Ga2AsSb", "semiconductor_face": "(110)", "contact": "Tl", "contact_structure": "hcp", "contact_space_group": "P6_3/mmc", "spin": "none, so any magnetic order is left out", "terminating_element": null, "segregated_element": null, "method": "Periodic cells of alternating semiconductor and contact, each with two interfaces and its own orientation of the contact, which takes the strain. The learned potential PET-MAD chose each cell's endings and arrangement. Our DFT code then relaxed all but the semiconductor's middle in r²SCAN (with that build's own PAW datasets, at 480 eV). That build's own runs of the bulk crystals set its energies and levels against tables of the crystals' lattices, energies of formation and HSE06 band edges. Those tables and the comparison with measurements were made beforehand, with older builds of our DFT code. A barrier joins r²SCAN's Fermi level to the bulk's HSE06 band edges through the electrostatic potential in that middle, with spin–orbit coupling in the valence edge. It and the interface energy are means of the cell's two interfaces. The interface energy is against the bulk semiconductor and the strained contact, whose strain energy is the learned potential's, at the chemical potentials given, which are in the middle of any range that is left free, and against the pure element for any added atoms. That with no reservoir has each cell at the potentials that favour it least, of those that the two crystals allow with the difference between the two mixed elements held as given. A relaxation has settled once its forces are under 0.12 eV/Å and the next step promises under 0.03 eV, or once they are under 0.35 eV/Å and two steps have gained under 0.03 eV.", "check_against_measurements": {"summary": "The calculated electron barriers were compared with 84 published values, for cleanly laid metals and a few silicides on 16 semiconductors, and their difference between two semiconductors under one contact was 0.42 eV off (root mean square), or 0.38 eV without two partly finished cases. Diamond, SiC, GaN and ZnO were then set aside, as their barriers had been 0.6 to 1.2 eV off in separate checks of changing the contact, and on the other eleven it was 0.30 eV off, against 0.58 eV for predicting none, with barriers that were 0.16 eV too low on average, and nearly 0.4 eV on ZnS, ZnTe and CdTe. The difference between two contacts on one III–V crystal was worse than predicting none, and so was that between two nitrides or other such compounds on Si or Ge. On Ge, counting a later comparison, six of the seven contacts that were calculated under 0.35 eV measure 0.49 to 0.60. The ordered alloys, InAs, GaSb, AlSb, AlP, BP, BAs, BeTe, CdSe, the polar faces of CdS, compound contacts on any of these but Si and Ge, hole barriers, interface energies and the effect of changing the face are unchecked.", "properties": {"electron barrier": {"bar": "missed, with an error in a change of 0.42 eV, against a bar of 0.40 and 1.50 for predicting no change, once two partly finished cases are counted", "least_change_taken_as_resolved": "0.45 eV"}}, "failed": {"a barrier's change between two contacts on one III–V crystal": "an error in a change of 0.22 eV, against a bar of 0.40 and 0.17 for predicting no change", "a barrier's change between two nitrides or other such compounds on Si or Ge": "an error in a change of 0.36 eV, against a bar of 0.40 and 0.26 for predicting no change"}}, "notes": ["arsenic's chemical potential is against its layers as r²SCAN relaxed them, which lie much further apart than in grey arsenic", "every interface is clean and at 0 K; the search lets the outer 3 to 4 Å of each crystal mix, which for a reactive metal can take up most or all of the contact, as that may be only 11 Å thick", "the search is short and can miss the lowest arrangement, and the barriers have no image lowering or band bending", "the k-mesh is shifted to leave out the zone's centre, so states at a band's very edge aren't sampled; a negative barrier means that the Fermi level lies in the band, and its size is rough", "VASP supplied the band edges' small steps from the k-mesh to the true extrema, and the spin–orbit shift", "the two mixed elements' chemical potentials differ as the energies of formation of GaAs and GaSb do, or as nearly as the contact allows", "Ga₂AsSb is an ordered crystal, which stands for the alloy with equal parts", "a parent compound's calculated gap is 0.2 to 0.4 eV too narrow, so this crystal's is probably narrower than the real alloy's"], "caution": "Some of these results are doubtful; see the notes after them.", "electron_barrier_eV": 0.21, "hole_barrier_eV": 0.2, "hse06_band_gap_eV": 0.41, "interface_energy_J_per_m2": 0.42, "interface_energy_with_no_reservoir_J_per_m2": 0.44, "values_are": "means over the cells", "cells_without_a_result": 0, "barrier_standard_error_eV": 0.1, "barrier_standard_error_is": "from the 0.14 eV by which such a contact's cells usually scatter", "chemical_potentials_against_the_elements_eV": {"Ga": -0.2, "As": -0.63, "Sb": -0.2, "Tl": 0.0}, "cells": [{"contact_face": "(10-10)", "contact_strains_percent": [6.0, -5.5], "area_angstrom2": 98.6, "formula": "As24Ga52Sb28Tl40", "electron_barrier_eV": 0.19, "hole_barrier_eV": 0.23, "interface_energy_J_per_m2": 0.4, "k_mesh": [4, 2, 1], "largest_force_eV_per_angstrom": 0.049, "relaxation_settled": true, "thickest_mixed_layer_angstrom": 0.0, "contact_atoms": 40, "contact_atoms_over_3.6_angstrom_from_the_semiconductors": 22, "structure_from_the_learned_potential": {"lattice_angstrom": [[0.0, 5.905, 0.0], [-16.703, 0.0, 0.0], [2.921, -3.048, 39.965]], "species": ["Tl", "Tl", "Tl", "Tl", "Tl", "Tl", "Tl", "Tl", "Tl", "Tl", "Tl", "Tl", "Tl", "Tl", "Tl", "Sb", "Sb", "Sb", "Sb", "Ga", "Ga", "Ga", "Ga", "As", "As", "As", "As", "Ga", "Ga", "Ga", "Ga", "Ga", "Ga", "Ga", "Ga", "Sb", "Sb", "Sb", "Sb", "As", "Ga", "As", "Ga", "As", "Ga", "As", "Ga", "Ga", "Sb", "Ga", "Sb", "Ga", "Sb", "Ga", "Sb", "As", "Ga", "As", "Ga", "As", "Ga", "As", "Ga", "Ga", "Sb", "Ga", "Sb", "Ga", "Sb", "Ga", "Sb", "As", "Ga", "As", "Ga", "As", "Ga", "As", "Ga", "Ga", "Sb", "Ga", "Sb", "Ga", "Sb", "Ga", "Sb", "As", "As", "As", "As", "Ga", "Ga", "Ga", "Ga", "Ga", "Ga", "Ga", "Ga", "Sb", "Sb", "Sb", "Sb", "As", "As", "As", "As", "Ga", "Ga", "Ga", "Ga", "Ga", "Ga", "Ga", "Ga", "Sb", "Sb", "Sb", "Sb", "Tl", "Tl", "Tl", "Tl", "Tl", "Tl", "Tl", "Tl", "Tl", "Tl", "Tl", "Tl", "Tl", "Tl", "Tl", "Tl", "Tl", "Tl", "Tl", "Tl", "Tl", "Tl", "Tl", "Tl", "Tl"], "cartesian_positions_angstrom": [[-7.893, 4.437, -16.665], [-14.606, 4.53, -16.602], [-11.253, 4.573, -16.58], [-4.56, 4.513, -16.629], [-1.242, 4.564, -16.595], [-3.687, 1.549, -15.014], [-13.688, 1.499, -14.94], [-10.329, 1.568, -14.939], [-0.361, 1.545, -14.966], [-7.002, 1.456, -14.968], [-8.921, 4.302, -13.569], [-15.674, 4.297, -13.525], [-12.305, 4.196, -13.517], [-5.638, 4.333, -13.471], [-2.293, 4.413, -13.401], [-14.61, 1.614, -11.713], [-10.445, 1.635, -11.688], [-6.25, 1.584, -11.706], [-2.082, 1.602, -11.725], [-4.158, 5.863, -11.368], [0.006, 5.91, -11.335], [-8.365, 5.945, -11.302], [-12.519, 5.948, -11.293], [-8.337, 4.451, -9.344], [0.001, 4.442, -9.354], [-4.167, 4.436, -9.353], [-12.528, 4.458, -9.334], [-6.252, 3.054, -9.469], [-14.611, 3.066, -9.47], [-10.434, 3.085, -9.458], [-2.084, 3.048, -9.468], [-4.172, 5.815, -7.281], [-0.001, 5.815, -7.28], [-8.346, 5.825, -7.274], [-12.53, 5.832, -7.268], [-14.62, 1.499, -7.342], [-10.437, 1.5, -7.344], [-6.258, 1.494, -7.338], [-2.086, 1.49, -7.34], [-12.527, 4.429, -5.22], [-14.615, 3.055, -5.22], [-8.351, 4.429, -5.22], [-10.439, 3.055, -5.22], [-4.176, 4.429, -5.22], [-6.264, 3.055, -5.22], [-16.703, 4.429, -5.22], [-2.088, 3.055, -5.22], [-12.527, 5.803, -3.132], [-14.615, 1.476, -3.132], [-8.351, 5.803, -3.132], [-10.439, 1.476, -3.132], [-4.176, 5.803, -3.132], [-6.264, 1.476, -3.132], [-16.703, 5.803, -3.132], [-2.088, 1.476, -3.132], [-12.527, 4.429, -1.044], [-14.615, 3.055, -1.044], [-8.351, 4.429, -1.044], [-10.439, 3.055, -1.044], [-4.176, 4.429, -1.044], [-6.264, 3.055, -1.044], [-16.703, 4.429, -1.044], [-2.088, 3.055, -1.044], [-12.527, 5.803, 1.044], [-14.615, 1.476, 1.044], [-8.351, 5.803, 1.044], [-10.439, 1.476, 1.044], [-4.176, 5.803, 1.044], [-6.264, 1.476, 1.044], [-16.703, 5.803, 1.044], [-2.088, 1.476, 1.044], [-12.527, 4.429, 3.132], [-14.615, 3.055, 3.132], [-8.351, 4.429, 3.132], [-10.439, 3.055, 3.132], [-4.176, 4.429, 3.132], [-6.264, 3.055, 3.132], [-16.703, 4.429, 3.132], [-2.088, 3.055, 3.132], [-12.527, 5.803, 5.22], [-14.615, 1.476, 5.22], [-8.351, 5.803, 5.22], [-10.439, 1.476, 5.22], [-4.176, 5.803, 5.22], [-6.264, 1.476, 5.22], [-16.703, 5.803, 5.22], [-2.088, 1.476, 5.22], [-4.179, 4.418, 7.285], [-8.355, 4.418, 7.289], [-0.001, 4.419, 7.287], [-12.53, 4.42, 7.292], [-6.267, 3.044, 7.321], [-10.442, 3.043, 7.322], [-2.09, 3.046, 7.32], [-14.615, 3.043, 7.323], [-4.183, 5.807, 9.342], [-0.003, 5.808, 9.342], [-8.357, 5.798, 9.353], [-12.533, 5.797, 9.358], [-10.444, 1.47, 9.428], [-6.271, 1.478, 9.43], [-2.093, 1.481, 9.429], [-14.617, 1.478, 9.436], [-4.188, 4.44, 11.417], [0.0, 4.436, 11.414], [-8.365, 4.426, 11.43], [-12.53, 4.423, 11.436], [-10.446, 3.035, 11.548], [-2.096, 3.068, 11.54], [-6.275, 3.05, 11.551], [-14.618, 3.041, 11.565], [-4.17, 5.939, 13.367], [-0.018, 5.929, 13.366], [-12.536, 5.875, 13.428], [-8.367, 5.874, 13.425], [-6.274, 1.583, 13.786], [-10.454, 1.586, 13.803], [-2.088, 1.618, 13.772], [-14.625, 1.583, 13.811], [-10.375, 4.409, 15.462], [-7.051, 4.326, 15.577], [-13.692, 4.315, 15.619], [-0.341, 4.197, 15.602], [-3.746, 4.276, 15.645], [-15.705, 1.473, 17.026], [-2.367, 1.535, 17.017], [-5.697, 1.445, 17.053], [-9.012, 1.495, 17.089], [-12.331, 1.529, 17.067], [-11.466, 4.513, 18.67], [-14.814, 4.486, 18.691], [-8.152, 4.426, 18.717], [-1.46, 4.528, 18.651], [-4.82, 4.412, 18.727], [-0.384, 1.583, 20.248], [-3.715, 1.492, 20.243], [-7.084, 1.46, 20.264], [-10.432, 1.561, 20.22], [-13.766, 1.543, 20.218], [-2.696, 4.436, 21.785], [-6.064, 4.393, 21.795], [-9.402, 4.51, 21.796], [-12.72, 4.475, 21.817], [-16.051, 4.504, 21.835]]}, "structure_relaxed_in_r2scan": {"lattice_angstrom": [[0.0, 5.905, 0.0], [-16.703, 0.0, 0.0], [3.346, -3.122, 40.03]], "species": ["Tl", "Tl", "Tl", "Tl", "Tl", "Tl", "Tl", "Tl", "Tl", "Tl", "Tl", "Tl", "Tl", "Tl", "Tl", "Sb", "Sb", "Sb", "Sb", "Ga", "Ga", "Ga", "Ga", "As", "As", "As", "As", "Ga", "Ga", "Ga", "Ga", "Ga", "Ga", "Ga", "Ga", "Sb", "Sb", "Sb", "Sb", "As", "Ga", "As", "Ga", "As", "Ga", "As", "Ga", "Ga", "Sb", "Ga", "Sb", "Ga", "Sb", "Ga", "Sb", "As", "Ga", "As", "Ga", "As", "Ga", "As", "Ga", "Ga", "Sb", "Ga", "Sb", "Ga", "Sb", "Ga", "Sb", "As", "Ga", "As", "Ga", "As", "Ga", "As", "Ga", "Ga", "Sb", "Ga", "Sb", "Ga", "Sb", "Ga", "Sb", "As", "As", "As", "As", "Ga", "Ga", "Ga", "Ga", "Ga", "Ga", "Ga", "Ga", "Sb", "Sb", "Sb", "Sb", "As", "As", "As", "As", "Ga", "Ga", "Ga", "Ga", "Ga", "Ga", "Ga", "Ga", "Sb", "Sb", "Sb", "Sb", "Tl", "Tl", "Tl", "Tl", "Tl", "Tl", "Tl", "Tl", "Tl", "Tl", "Tl", "Tl", "Tl", "Tl", "Tl", "Tl", "Tl", "Tl", "Tl", "Tl", "Tl", "Tl", "Tl", "Tl", "Tl"], "cartesian_positions_angstrom": [[-7.962, 4.455, -16.71], [-14.629, 4.529, -16.658], [-11.329, 4.597, -16.612], [-4.601, 4.444, -16.636], [-1.284, 4.623, -16.585], [-3.567, 1.478, -14.936], [-13.606, 1.434, -14.902], [-10.221, 1.486, -14.908], [-0.287, 1.574, -14.922], [-6.903, 1.405, -14.924], [-8.741, 4.181, -13.588], [-15.405, 4.28, -13.439], [-12.068, 4.104, -13.496], [-5.501, 4.26, -13.424], [-2.13, 4.415, -13.258], [-14.668, 1.605, -11.719], [-10.483, 1.619, -11.703], [-6.269, 1.598, -11.712], [-2.11, 1.64, -11.704], [-4.171, 5.902, -11.335], [-0.046, 5.888, -11.352], [-8.387, 5.91, -11.36], [-12.564, 5.907, -11.341], [-8.369, 4.458, -9.348], [-0.015, 4.451, -9.331], [-4.187, 4.451, -9.327], [-12.553, 4.454, -9.338], [-6.28, 3.066, -9.465], [-14.636, 3.055, -9.467], [-10.462, 3.072, -9.463], [-2.101, 3.068, -9.439], [-4.185, 5.827, -7.269], [-0.002, 5.826, -7.27], [-8.358, 5.824, -7.277], [-12.535, 5.825, -7.273], [-14.622, 1.496, -7.34], [-10.446, 1.497, -7.346], [-6.271, 1.497, -7.343], [-2.093, 1.488, -7.333], [-12.527, 4.429, -5.22], [-14.615, 3.055, -5.22], [-8.351, 4.429, -5.22], [-10.439, 3.055, -5.22], [-4.176, 4.429, -5.22], [-6.264, 3.055, -5.22], [-16.703, 4.429, -5.22], [-2.088, 3.055, -5.22], [-12.527, 5.803, -3.132], [-14.615, 1.476, -3.132], [-8.351, 5.803, -3.132], [-10.439, 1.476, -3.132], [-4.176, 5.803, -3.132], [-6.264, 1.476, -3.132], [-16.703, 5.803, -3.132], [-2.088, 1.476, -3.132], [-12.527, 4.429, -1.044], [-14.615, 3.055, -1.044], [-8.351, 4.429, -1.044], [-10.439, 3.055, -1.044], [-4.176, 4.429, -1.044], [-6.264, 3.055, -1.044], [-16.703, 4.429, -1.044], [-2.088, 3.055, -1.044], [-12.527, 5.803, 1.044], [-14.615, 1.476, 1.044], [-8.351, 5.803, 1.044], [-10.439, 1.476, 1.044], [-4.176, 5.803, 1.044], [-6.264, 1.476, 1.044], [-16.703, 5.803, 1.044], [-2.088, 1.476, 1.044], [-12.527, 4.429, 3.132], [-14.615, 3.055, 3.132], [-8.351, 4.429, 3.132], [-10.439, 3.055, 3.132], [-4.176, 4.429, 3.132], [-6.264, 3.055, 3.132], [-16.703, 4.429, 3.132], [-2.088, 3.055, 3.132], [-12.527, 5.803, 5.22], [-14.615, 1.476, 5.22], [-8.351, 5.803, 5.22], [-10.439, 1.476, 5.22], [-4.176, 5.803, 5.22], [-6.264, 1.476, 5.22], [-16.703, 5.803, 5.22], [-2.088, 1.476, 5.22], [-4.172, 4.425, 7.288], [-8.347, 4.423, 7.285], [0.002, 4.424, 7.286], [-12.525, 4.423, 7.284], [-6.258, 3.05, 7.323], [-10.436, 3.052, 7.318], [-2.085, 3.047, 7.325], [-14.613, 3.05, 7.321], [-4.171, 5.811, 9.352], [0.006, 5.812, 9.346], [-8.343, 5.817, 9.34], [-12.526, 5.816, 9.338], [-10.435, 1.481, 9.422], [-6.257, 1.488, 9.438], [-2.082, 1.483, 9.44], [-14.61, 1.485, 9.43], [-4.159, 4.45, 11.43], [0.022, 4.446, 11.418], [-8.34, 4.449, 11.408], [-12.516, 4.452, 11.406], [-10.429, 3.069, 11.522], [-2.068, 3.059, 11.556], [-6.249, 3.059, 11.558], [-14.596, 3.052, 11.55], [-4.149, 5.904, 13.44], [0.035, 5.891, 13.429], [-12.497, 5.896, 13.424], [-8.362, 5.91, 13.409], [-6.259, 1.596, 13.806], [-10.43, 1.64, 13.784], [-2.046, 1.603, 13.794], [-14.576, 1.614, 13.809], [-10.548, 4.412, 15.342], [-7.214, 4.241, 15.557], [-14.0, 4.33, 15.478], [-0.618, 4.102, 15.586], [-3.952, 4.155, 15.669], [-15.848, 1.39, 16.964], [-2.55, 1.436, 16.982], [-5.874, 1.386, 17.023], [-9.201, 1.413, 16.997], [-12.474, 1.587, 17.015], [-11.555, 4.563, 18.644], [-14.929, 4.454, 18.693], [-8.257, 4.325, 18.726], [-1.539, 4.526, 18.701], [-4.891, 4.408, 18.772], [-0.225, 1.659, 20.302], [-3.544, 1.524, 20.261], [-6.929, 1.444, 20.256], [-10.334, 1.66, 20.184], [-13.684, 1.528, 20.197], [-2.566, 4.413, 21.903], [-5.972, 4.395, 21.87], [-9.326, 4.576, 21.81], [-12.572, 4.432, 21.852], [-15.844, 4.575, 21.917]]}}, {"contact_face": "(0001)", "contact_strains_percent": [-3.5, -5.5], "area_angstrom2": 98.6, "formula": "As24Ga52Sb30Tl60", "electron_barrier_eV": 0.23, "hole_barrier_eV": 0.18, "interface_energy_J_per_m2": 0.44, "k_mesh": [4, 2, 1], "largest_force_eV_per_angstrom": 0.043, "relaxation_settled": true, "thickest_mixed_layer_angstrom": 0.7, "contact_atoms": 60, "contact_atoms_over_3.6_angstrom_from_the_semiconductors": 42, "structure_from_the_learned_potential": {"lattice_angstrom": [[0.0, 5.905, 0.0], [-16.703, 0.0, 0.0], [-4.6, 0.916, 46.972]], "species": ["Tl", "Tl", "Tl", "Tl", "Tl", "Tl", "Tl", "Tl", "Tl", "Tl", "Tl", "Tl", "Tl", "Tl", "Tl", "Sb", "Tl", "Tl", "Tl", "Tl", "Sb", "Sb", "Sb", "Sb", "Ga", "Ga", "Ga", "Ga", "As", "As", "As", "As", "Ga", "Ga", "Ga", "Ga", "Ga", "Ga", "Ga", "Ga", "Sb", "Sb", "Sb", "Sb", "As", "Ga", "As", "Ga", "As", "Ga", "As", "Ga", "Ga", "Sb", "Ga", "Sb", "Ga", "Sb", "Ga", "Sb", "As", "Ga", "As", "Ga", "As", "Ga", "As", "Ga", "Ga", "Sb", "Ga", "Sb", "Ga", "Sb", "Ga", "Sb", "As", "Ga", "As", "Ga", "As", "Ga", "As", "Ga", "Ga", "Sb", "Ga", "Sb", "Ga", "Sb", "Ga", "Sb", "As", "As", "As", "As", "Ga", "Ga", "Ga", "Ga", "Ga", "Ga", "Ga", "Ga", "Sb", "Sb", "Sb", "Sb", "As", "As", "As", "As", "Ga", "Ga", "Ga", "Ga", "Ga", "Ga", "Ga", "Ga", "Sb", "Sb", "Sb", "Sb", "Tl", "Tl", "Tl", "Sb", "Tl", "Tl", "Tl", "Tl", "Tl", "Tl", "Tl", "Tl", "Tl", "Tl", "Tl", "Tl", "Tl", "Tl", "Tl", "Tl", "Tl", "Tl", "Tl", "Tl", "Tl", "Tl", "Tl", "Tl", "Tl", "Tl", "Tl", "Tl", "Tl", "Tl", "Tl", "Tl", "Tl", "Tl", "Tl", "Tl", "Tl", "Tl"], "cartesian_positions_angstrom": [[-3.699, 1.488, -18.061], [-0.375, 1.536, -18.082], [-13.763, 1.728, -18.03], [-7.118, 1.463, -18.082], [-10.444, 1.73, -18.003], [-5.043, 4.446, -16.936], [-1.653, 4.48, -16.662], [-11.687, 4.644, -16.556], [-15.027, 4.62, -16.655], [-8.354, 4.451, -16.566], [-5.758, 1.468, -14.892], [-2.533, 1.538, -14.833], [-12.482, 1.616, -14.904], [-15.869, 1.582, -14.852], [-9.123, 1.483, -14.87], [-4.054, 4.571, -13.85], [-14.033, 4.394, -13.523], [-7.2, 4.228, -13.397], [-10.585, 4.412, -13.364], [-0.82, 4.25, -13.401], [-6.285, 1.596, -11.667], [-10.446, 1.588, -11.691], [-14.605, 1.582, -11.711], [-2.055, 1.645, -11.658], [-4.15, 5.91, -11.459], [-12.528, 5.832, -11.405], [-8.351, 5.916, -11.274], [-16.716, 5.97, -11.222], [-4.173, 4.481, -9.401], [-12.524, 4.442, -9.356], [-8.36, 4.422, -9.331], [-16.683, 4.434, -9.317], [-6.248, 3.073, -9.463], [-14.596, 3.048, -9.468], [-10.449, 3.048, -9.444], [-2.097, 3.093, -9.446], [-4.178, 5.817, -7.299], [-8.348, 5.82, -7.276], [-12.526, 5.812, -7.281], [-16.7, 5.83, -7.267], [-6.26, 1.5, -7.341], [-2.093, 1.498, -7.339], [-14.607, 1.492, -7.338], [-10.44, 1.484, -7.328], [-12.527, 4.429, -5.22], [-14.615, 3.055, -5.22], [-8.351, 4.429, -5.22], [-10.439, 3.055, -5.22], [-4.176, 4.429, -5.22], [-6.264, 3.055, -5.22], [-16.703, 4.429, -5.22], [-2.088, 3.055, -5.22], [-12.527, 5.803, -3.132], [-14.615, 1.476, -3.132], [-8.351, 5.803, -3.132], [-10.439, 1.476, -3.132], [-4.176, 5.803, -3.132], [-6.264, 1.476, -3.132], [-16.703, 5.803, -3.132], [-2.088, 1.476, -3.132], [-12.527, 4.429, -1.044], [-14.615, 3.055, -1.044], [-8.351, 4.429, -1.044], [-10.439, 3.055, -1.044], [-4.176, 4.429, -1.044], [-6.264, 3.055, -1.044], [-16.703, 4.429, -1.044], [-2.088, 3.055, -1.044], [-12.527, 5.803, 1.044], [-14.615, 1.476, 1.044], [-8.351, 5.803, 1.044], [-10.439, 1.476, 1.044], [-4.176, 5.803, 1.044], [-6.264, 1.476, 1.044], [-16.703, 5.803, 1.044], [-2.088, 1.476, 1.044], [-12.527, 4.429, 3.132], [-14.615, 3.055, 3.132], [-8.351, 4.429, 3.132], [-10.439, 3.055, 3.132], [-4.176, 4.429, 3.132], [-6.264, 3.055, 3.132], [-16.703, 4.429, 3.132], [-2.088, 3.055, 3.132], [-12.527, 5.803, 5.22], [-14.615, 1.476, 5.22], [-8.351, 5.803, 5.22], [-10.439, 1.476, 5.22], [-4.176, 5.803, 5.22], [-6.264, 1.476, 5.22], [-16.703, 5.803, 5.22], [-2.088, 1.476, 5.22], [-4.178, 4.412, 7.281], [-8.355, 4.417, 7.283], [-16.702, 4.413, 7.276], [-12.529, 4.433, 7.311], [-6.267, 3.039, 7.326], [-2.091, 3.042, 7.321], [-14.607, 3.046, 7.318], [-10.447, 3.045, 7.323], [-8.355, 5.8, 9.34], [-4.181, 5.783, 9.346], [-16.716, 5.809, 9.322], [-12.523, 5.814, 9.393], [-6.262, 1.462, 9.431], [-2.102, 1.471, 9.427], [-14.619, 1.48, 9.423], [-10.439, 1.49, 9.44], [-8.339, 4.409, 11.396], [-4.19, 4.406, 11.419], [-0.023, 4.419, 11.379], [-12.527, 4.476, 11.495], [-14.603, 3.101, 11.501], [-6.265, 3.004, 11.572], [-2.108, 3.022, 11.564], [-10.454, 3.072, 11.559], [-16.675, 6.006, 13.227], [-8.34, 5.907, 13.331], [-4.18, 5.827, 13.425], [-12.552, 5.903, 13.555], [-14.634, 1.661, 13.703], [-10.405, 1.569, 13.745], [-6.246, 1.552, 13.838], [-2.107, 1.529, 13.8], [-8.381, 3.999, 15.39], [-4.135, 3.913, 15.491], [-15.937, 4.39, 15.468], [-12.798, 4.708, 16.015], [-11.063, 2.057, 16.74], [-0.849, 1.721, 16.772], [-14.26, 1.709, 16.845], [-7.605, 1.318, 16.958], [-4.192, 1.182, 17.121], [-1.802, 4.682, 17.971], [-10.159, 5.032, 18.02], [-6.121, 4.383, 18.088], [-14.322, 4.902, 18.986], [-9.323, 2.128, 19.89], [-2.617, 2.005, 19.931], [-5.992, 1.748, 20.031], [-16.02, 2.039, 19.856], [-12.63, 2.039, 19.902], [-4.073, 4.953, 20.845], [-0.553, 5.139, 21.021], [-7.852, 5.01, 20.956], [-11.418, 5.107, 21.016], [-11.039, 2.355, 22.887], [-9.337, 5.224, 24.012], [-14.426, 2.861, 22.667], [-12.7, 5.567, 24.004], [-1.105, 2.402, 22.873], [-15.9, 5.723, 24.058], [-4.417, 2.204, 22.903], [-2.542, 5.32, 24.021], [-7.749, 2.182, 22.933], [-5.914, 5.175, 23.911], [-11.137, 5.328, 27.017], [-9.731, 2.327, 25.93], [-14.401, 5.63, 27.286], [-13.104, 2.604, 25.784], [-1.0, 5.633, 27.191], [-16.388, 2.767, 25.864], [-4.335, 5.364, 27.1], [-3.006, 2.428, 25.896], [-7.676, 5.282, 27.07], [-6.354, 2.309, 25.891]]}, "structure_relaxed_in_r2scan": {"lattice_angstrom": [[0.0, 5.905, 0.0], [-16.703, 0.0, 0.0], [-5.532, 1.161, 47.022]], "species": ["Tl", "Tl", "Tl", "Tl", "Tl", "Tl", "Tl", "Tl", "Tl", "Tl", "Tl", "Tl", "Tl", "Tl", "Tl", "Sb", "Tl", "Tl", "Tl", "Tl", "Sb", "Sb", "Sb", "Sb", "Ga", "Ga", "Ga", "Ga", "As", "As", "As", "As", "Ga", "Ga", "Ga", "Ga", "Ga", "Ga", "Ga", "Ga", "Sb", "Sb", "Sb", "Sb", "As", "Ga", "As", "Ga", "As", "Ga", "As", "Ga", "Ga", "Sb", "Ga", "Sb", "Ga", "Sb", "Ga", "Sb", "As", "Ga", "As", "Ga", "As", "Ga", "As", "Ga", "Ga", "Sb", "Ga", "Sb", "Ga", "Sb", "Ga", "Sb", "As", "Ga", "As", "Ga", "As", "Ga", "As", "Ga", "Ga", "Sb", "Ga", "Sb", "Ga", "Sb", "Ga", "Sb", "As", "As", "As", "As", "Ga", "Ga", "Ga", "Ga", "Ga", "Ga", "Ga", "Ga", "Sb", "Sb", "Sb", "Sb", "As", "As", "As", "As", "Ga", "Ga", "Ga", "Ga", "Ga", "Ga", "Ga", "Ga", "Sb", "Sb", "Sb", "Sb", "Tl", "Tl", "Tl", "Sb", "Tl", "Tl", "Tl", "Tl", "Tl", "Tl", "Tl", "Tl", "Tl", "Tl", "Tl", "Tl", "Tl", "Tl", "Tl", "Tl", "Tl", "Tl", "Tl", "Tl", "Tl", "Tl", "Tl", "Tl", "Tl", "Tl", "Tl", "Tl", "Tl", "Tl", "Tl", "Tl", "Tl", "Tl", "Tl", "Tl", "Tl", "Tl"], "cartesian_positions_angstrom": [[-3.452, 0.901, -18.0], [-0.128, 1.596, -18.103], [-13.586, 2.142, -17.986], [-6.966, 1.234, -18.24], [-10.299, 1.58, -18.104], [-4.775, 3.806, -16.681], [-1.36, 4.352, -16.632], [-11.423, 4.564, -16.545], [-14.786, 4.97, -16.587], [-8.183, 4.239, -16.713], [-5.965, 0.969, -14.931], [-2.742, 1.404, -14.776], [-12.607, 1.588, -14.841], [-16.024, 1.649, -14.784], [-9.262, 1.402, -14.854], [-4.18, 4.476, -13.67], [-14.219, 4.399, -13.329], [-7.357, 4.013, -13.492], [-10.676, 4.389, -13.258], [-1.01, 4.27, -13.385], [-6.336, 1.588, -11.693], [-10.474, 1.61, -11.696], [-14.623, 1.628, -11.689], [-2.065, 1.657, -11.655], [-4.183, 5.947, -11.407], [-12.561, 5.888, -11.352], [-8.401, 5.851, -11.37], [-16.712, 5.947, -11.265], [-4.209, 4.483, -9.384], [-12.547, 4.457, -9.326], [-8.383, 4.451, -9.328], [-16.716, 4.46, -9.303], [-6.298, 3.073, -9.485], [-14.631, 3.081, -9.432], [-10.462, 3.068, -9.438], [-2.116, 3.107, -9.441], [-4.198, 5.819, -7.292], [-8.359, 5.831, -7.272], [-12.539, 5.825, -7.264], [-16.72, 5.846, -7.254], [-6.275, 1.508, -7.352], [-2.112, 1.504, -7.343], [-14.623, 1.493, -7.334], [-10.454, 1.489, -7.334], [-12.527, 4.429, -5.22], [-14.615, 3.055, -5.22], [-8.351, 4.429, -5.22], [-10.439, 3.055, -5.22], [-4.176, 4.429, -5.22], [-6.264, 3.055, -5.22], [-16.703, 4.429, -5.22], [-2.088, 3.055, -5.22], [-12.527, 5.803, -3.132], [-14.615, 1.476, -3.132], [-8.351, 5.803, -3.132], [-10.439, 1.476, -3.132], [-4.176, 5.803, -3.132], [-6.264, 1.476, -3.132], [-16.703, 5.803, -3.132], [-2.088, 1.476, -3.132], [-12.527, 4.429, -1.044], [-14.615, 3.055, -1.044], [-8.351, 4.429, -1.044], [-10.439, 3.055, -1.044], [-4.176, 4.429, -1.044], [-6.264, 3.055, -1.044], [-16.703, 4.429, -1.044], [-2.088, 3.055, -1.044], [-12.527, 5.803, 1.044], [-14.615, 1.476, 1.044], [-8.351, 5.803, 1.044], [-10.439, 1.476, 1.044], [-4.176, 5.803, 1.044], [-6.264, 1.476, 1.044], [-16.703, 5.803, 1.044], [-2.088, 1.476, 1.044], [-12.527, 4.429, 3.132], [-14.615, 3.055, 3.132], [-8.351, 4.429, 3.132], [-10.439, 3.055, 3.132], [-4.176, 4.429, 3.132], [-6.264, 3.055, 3.132], [-16.703, 4.429, 3.132], [-2.088, 3.055, 3.132], [-12.527, 5.803, 5.22], [-14.615, 1.476, 5.22], [-8.351, 5.803, 5.22], [-10.439, 1.476, 5.22], [-4.176, 5.803, 5.22], [-6.264, 1.476, 5.22], [-16.703, 5.803, 5.22], [-2.088, 1.476, 5.22], [-4.178, 4.411, 7.28], [-8.347, 4.409, 7.272], [-16.706, 4.409, 7.272], [-12.522, 4.427, 7.299], [-6.259, 3.03, 7.335], [-2.098, 3.037, 7.33], [-14.607, 3.05, 7.314], [-10.439, 3.043, 7.323], [-8.337, 5.796, 9.323], [-4.179, 5.763, 9.359], [-16.721, 5.821, 9.305], [-12.512, 5.807, 9.375], [-6.249, 1.455, 9.446], [-2.112, 1.467, 9.444], [-14.612, 1.472, 9.411], [-10.425, 1.476, 9.432], [-8.314, 4.398, 11.37], [-4.19, 4.41, 11.449], [-0.036, 4.406, 11.35], [-12.509, 4.467, 11.468], [-14.605, 3.113, 11.467], [-6.249, 2.975, 11.604], [-2.124, 3.01, 11.589], [-10.42, 3.068, 11.534], [-16.727, 6.05, 13.143], [-8.286, 5.872, 13.328], [-4.162, 5.781, 13.517], [-12.511, 5.9, 13.519], [-14.637, 1.613, 13.634], [-10.349, 1.545, 13.702], [-6.227, 1.548, 13.881], [-2.122, 1.548, 13.857], [-8.365, 3.879, 15.325], [-4.085, 3.911, 15.612], [-15.887, 4.177, 15.267], [-12.761, 4.673, 15.936], [-11.148, 1.948, 16.644], [-0.84, 1.044, 16.831], [-14.233, 1.696, 16.741], [-7.69, 1.2, 17.049], [-4.179, 1.162, 17.475], [-1.869, 4.054, 18.18], [-10.29, 4.956, 18.029], [-6.213, 4.248, 18.077], [-14.063, 4.904, 18.821], [-9.278, 2.225, 19.782], [-2.406, 1.53, 20.227], [-5.965, 1.708, 20.176], [-15.871, 2.014, 19.75], [-12.496, 1.956, 19.826], [-4.067, 4.631, 20.757], [-0.341, 5.078, 20.982], [-7.847, 5.062, 20.888], [-11.222, 5.117, 21.185], [-10.919, 2.269, 22.911], [-8.988, 5.236, 24.184], [-14.226, 3.54, 22.314], [-12.287, 5.581, 24.274], [-1.02, 2.584, 22.9], [-15.368, 6.432, 23.651], [-4.351, 2.129, 23.038], [-2.192, 5.559, 24.045], [-7.709, 2.263, 22.911], [-5.68, 5.154, 23.976], [-11.306, 5.43, 27.278], [-10.098, 2.47, 25.989], [-14.661, 5.856, 27.154], [-13.449, 2.767, 25.591], [-1.254, 6.239, 27.288], [-16.627, 3.442, 25.776], [-4.58, 5.651, 27.165], [-3.302, 2.765, 25.97], [-7.884, 5.106, 27.25], [-6.745, 2.14, 25.935]]}}], "notes_on_the_results": {"notes": ["at electron barriers under 0.19 eV the Fermi level is inside r²SCAN's own conduction band, whose electrons may hold the barrier up", "in cells 1 and 2 the thin contact has sheared, changed its structure or lost its order, as most atoms in its middle have left its crystal's sites, and the interface energy includes what that gained"]}, "run_times": ["structure search with the learned potential PET-MAD, 2 runs (144 to 166 atoms): 624 to 741 s each on 16 vCPUs (AMD EPYC).", "r²SCAN relaxation of a contact's cell in our DFT code, 2 runs (144 to 166 atoms): 147 to 620 s each on 32 vCPUs (AMD EPYC).", "r²SCAN single point of a contact's cell in our DFT code, 2 runs (144 to 166 atoms): 51 to 74 s each on 32 vCPUs (AMD EPYC).", "r²SCAN single point of the bulk semiconductor in our DFT code (4 atoms): 6 s on 16 vCPUs (Intel Xeon).", "r²SCAN single points of the bulk references in our DFT code, 5 runs (2 to 4 atoms): 5 to 9 s each on 8 vCPUs (AMD EPYC, Intel Xeon)."]}